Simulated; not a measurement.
{"formula": "USnSe3", "space_group": "P2_1/m", "property": "effective masses", "method": {"name": "r²SCAN+rVV10 without spin–orbit coupling or phonons, as the bare bands' conductivity masses, averaged over each edge's carriers at 300 K", "program": "The DFT code and BoltzTraP2 26.3.1"}, "notes": ["A carrier's mass is the harmonic mean over directions.", "The distance to the next band is the least at one k-point, among the states within 0.1 eV of the edge.", "A density-of-states mass is that of one band with both spins which would hold as many carriers.", "The moments are held in their order, which a real crystal may have lost at 300 K. Another order, even of nearly the same energy, can halve or double a heavy mass.", "In reality an actinide's 5f bands are much changed by spin–orbit coupling and by correlation, which are left out, so the figures for any edge that is made of them are only a rough guide.", "Coordinates of k are in the reciprocal axes of the conventional cell.", "The remaining notes are on the crystal's structure and ground state.", "A partly filled 5f shell has several states in r²SCAN, and a calculation can end in one that is up to 0.1 eV per atom above the lowest, with another gap and another ranking of the magnetic orders.", "The ground state's moments on uranium are the spins alone, without the orbital moments that spin–orbit coupling brings. The real moments on uranium, and their order, may be quite different, or they may vanish.", "r²SCAN puts the filled 5f levels of uranium too high and the empty ones too low, so the real gap may be much wider than r²SCAN's.", "r²SCAN+rVV10 can choose the wrong magnetic order, or give one to a crystal that really has none."], "caution": "Some of these results are doubtful; see the notes after them.", "structure": {"cell": {"a": 8.231, "b": 4.002, "c": 8.8, "beta": 112.54}, "sites": [["U", "2e", 0.023, 0.25, 0.2386], ["Sn", "2e", 0.5727, 0.25, 0.3037], ["Se", "2e", 0.1535, 0.25, 0.61], ["Se", "2e", 0.1784, 0.25, 0.9894], ["Se", "2e", 0.6912, 0.25, 0.6427]], "relaxed_in": "r²SCAN+rVV10", "starting_structure": "a calculated one from the Alexandria database"}, "values": {"electron_mass_mₑ": 3.5, "electron_masses_by_direction_mₑ": {"at 6° from [101]": 2.8, "along b": 3.8, "at 10° from [10−1]": 4.2}, "electron_density_of_states_mass_mₑ": 6.6, "effective_density_of_conduction_states_at_300_K_per_cm3": 4.3e+20, "conduction_bottom_at": "near k = (0.5, 0.29, 0)", "distance_to_the_next_conduction_band_of_its_spin_eV": 0.0, "distance_to_the_conduction_bottom_of_the_other_spin_eV": 0.97, "hole_mass_mₑ": 0.65, "hole_masses_by_direction_mₑ": {"at 13° from c": 0.51, "along b": 0.55, "at 13° from the normal to the bc plane": 1.2}, "hole_density_of_states_mass_mₑ": 0.64, "effective_density_of_valence_states_at_300_K_per_cm3": 1.3e+19, "valence_top_at": "Γ", "distance_to_the_next_valence_band_of_its_spin_eV": 0.14, "distance_to_the_valence_top_of_the_other_spin_eV": 0.01}, "ground_state": {"method": "r²SCAN+rVV10", "program": "dft", "energy_above_hull_meV_per_atom": 38, "magnetic_order": "ferromagnetic", "kind_of_order_is_decided_in_this_method": false}, "notes_on_the_results": {"notes": ["HSE06 puts the conduction bottom near k = (0, 0.2, 0), so the electrons' masses may differ from these.", "The gap of these bands, 0.21 eV, is well under HSE06's, 1.05, so their edges may be other states than the real ones, or have other shapes.", "The remaining notes are on the crystal's structure and ground state.", "The magnetic order is undecided, since the states that were compared may fill their orbitals differently.", "An earlier run with moments ended about 21 meV per atom below the ground state that is given, in a state of the electrons that the final runs didn't find again. So the crystal's energy is probably too high by about that, and the differences between its magnetic orders are in doubt."], "on_the_method": {"known_error": "We have no test on magnets or on bands as narrow as its electrons', whose masses depend strongly on the functional, and whose real carriers often hop as small polarons."}}, "run_times": {"this_property": ["r²SCAN+rVV10 single point with band energies, 6 runs (10 atoms, 144 k-points, spin-polarised): from 92 s (bands at 1 k-point) to 2.6 min (bands at 285 k-points) on 16 vCPUs (Intel Xeon), summing to 12 min.", "BoltzTraP2, band interpolation and Boltzmann transport (10 atoms, 10 bands, 567 irreducible k-points): 7 s on 4 vCPUs (Intel Xeon).", "Together these used 3.1 vCPU-hours."]}}